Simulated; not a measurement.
{"material": "amorphous Zr₅₃La₄₇ oxynitride with 30% N", "family": "amorphous high-κ oxides", "design": {"base": "La", "second": "Zr", "second_percent": 53, "third": null, "third_percent": 0, "fourth": null, "fourth_percent": 0, "nitrogen": 30}, "nominal_atomic_percent": {"La": 18.54, "N": 18.16, "O": 42.38, "Zr": 20.91}, "method": "One cell of this glass, which learned potentials quenched from the melt and DFT then relaxed. One cell's values scatter about the glass's. Springs kept the hot anions from pairing. So fast a quench leaves more disorder than a real glass has, and the composition may really crystallise or unmix. VASP then calculated the cells in r²SCAN+rVV10 at one k-point, without spin. A cell counts as relaxed if no force is over 0.15 eV/Å. A learned potential proposes how the ions follow a strain or a field, and directions in which it slides are pinned. That can leave one cell's modulus a fifth too high. The moduli are Voigt's averages, an upper bound. Neighbours are counted within 1.32 times the cation's usual distance to its three nearest anions, and their means are over the cations. The mean bond length averages each kind of bond's median. The formation energy is from the elements' crystals and molecules, whose runs had their own cutoff and k-meshes, with no correction. The electrons' responses are plain r²SCAN's. The spectrum is of independent electrons on a finer mesh, with the empty bands raised by HSE06's shift. Tauc's line is fitted where α is 30,000 to 200,000 per cm, and no gap is given where it ends well below the cells' lowest transitions. The index is at 633 nm, from ε∞ in a finite field, with that spectrum's dispersion.", "check_against_measurements": {"summary": "Against measurements on dense films and bulk glasses of oxides and oxynitrides, this method's mean error, and its root-mean-square error in a change, were: density 1% low and 5% (45 cases); Young's modulus 18% low and 21% (29 cases); index 1% high and 3% (34 cases); dielectric constant κ 3% low and 37% (76 cases); Tauc gap 13% low and 23% (31 cases, and 1 with no value). Over amorphous materials of all sorts, they were 1% high and 2% for 50 bond lengths, and 1% high and 13% for 53 coordination numbers. No formation energy or thermal conductivity was compared.", "properties": {"density": {"bar": "met", "least_change_taken_as_resolved": "12%"}, "Young's modulus": {"bar": "missed, with an error in a change of 21% (23% among films), against a bar of 11% and 64% for predicting no change", "least_change_taken_as_resolved": "26%"}, "refractive index": {"bar": "missed, with an error in a change of 4.1% among films, against a bar of 3.5% and 19% for predicting no change", "least_change_taken_as_resolved": "7%"}, "dielectric constant κ": {"bar": "missed, with an error in a change of 37% (45% among films), against a bar of 15% and 90% for predicting no change", "least_change_taken_as_resolved": "57%"}, "Tauc gap": {"bar": "missed, with an error in a change of 23%, against a bar of 9% and 39% for predicting no change", "least_change_taken_as_resolved": "26%"}, "mean bond length": {"bar": "missed, with an error in a change of 2.7% among films, against a bar of 2% and 22% for predicting no change", "least_change_taken_as_resolved": "4%"}, "mean coordination number": {"bar": "missed, with an error in a change of 13% (15% among films), against a bar of 10% and 69% for predicting no change", "least_change_taken_as_resolved": "17%"}}}, "known_limit": "In the comparison with measurements, five of nine films with much La or Zr had a calculated κ of 1.6 to 1.8 times the measured one, though two of LaLuO₃ had a third too little. So a rise in κ that comes from adding either may not be real.", "atoms_in_the_cell": {"La": 18, "N": 18, "O": 42, "Zr": 21}, "density_g_per_cm3": 5.808, "youngs_modulus_gpa": 110.769, "mean_coordination": 6.179, "mean_bond_length_angstrom": 2.343, "formation_energy_ev_per_atom": -3.039, "static_dielectric_constant": 27.387, "refractive_index": 2.335, "tauc_gap_ev": 3.557, "bulk_modulus_gpa": 99.012, "shear_modulus_gpa": 42.164, "electronic_dielectric_constant": 5.144, "hse06_gap_between_levels_at_gamma_ev": 3.593, "failures": [], "structure_from_the_learned_potential": {"cubic_cell_side_angstrom": 11.519, "positions_angstrom": {"La": [[7.862, 9.512, 6.131], [9.049, 7.246, 9.56], [8.998, 10.001, 0.864], [3.613, 2.149, 2.398], [4.24, 11.068, 5.931], [7.412, 5.913, 6.276], [0.195, 7.865, 1.584], [0.88, 4.166, 0.135], [4.574, 9.662, 1.628], [7.107, 3.815, 8.778], [10.994, 9.792, 7.843], [4.031, 3.546, 6.173], [7.534, 7.087, 2.578], [0.944, 10.986, 11.022], [8.958, 1.541, 5.757], [10.744, 4.277, 7.571], [9.948, 4.456, 3.272], [9.509, 1.246, 9.664]], "N": [[2.626, 0.896, 9.643], [7.259, 5.616, 10.746], [8.593, 10.303, 3.525], [0.272, 5.568, 5.425], [2.853, 7.784, 3.01], [5.239, 2.606, 0.606], [11.099, 8.711, 10.504], [5.364, 7.24, 1.393], [3.607, 8.626, 5.765], [1.667, 6.673, 0.028], [7.807, 2.639, 10.886], [1.913, 3.036, 4.173], [2.171, 4.402, 7.692], [5.426, 0.458, 10.094], [4.978, 10.009, 8.015], [8.503, 10.281, 8.236], [10.85, 1.174, 3.883], [7.716, 4.562, 2.383]], "O": [[4.731, 3.253, 8.744], [4.866, 3.073, 4.016], [11.383, 8.568, 3.954], [3.167, 5.739, 5.255], [2.643, 1.414, 6.633], [2.825, 3.79, 10.531], [8.877, 2.551, 7.841], [5.879, 8.926, 3.624], [0.221, 6.439, 8.493], [0.847, 8.21, 6.327], [1.499, 1.786, 1.121], [3.026, 10.628, 0.307], [2.967, 4.678, 2.04], [0.069, 0.316, 8.787], [6.648, 11.037, 1.488], [6.615, 7.918, 8.76], [8.773, 5.368, 8.156], [1.721, 10.916, 4.728], [10.177, 10.703, 5.911], [6.402, 3.703, 6.188], [7.474, 1.747, 3.682], [9.477, 7.725, 1.522], [2.98, 7.072, 8.395], [10.618, 3.223, 1.403], [11.472, 2.153, 6.629], [4.643, 0.037, 3.446], [6.585, 11.407, 5.603], [0.361, 5.594, 2.475], [8.984, 6.591, 4.442], [7.677, 8.632, 10.959], [9.522, 7.837, 6.938], [5.199, 5.708, 7.845], [8.018, 11.28, 10.705], [0.049, 3.053, 9.476], [2.032, 9.533, 9.341], [10.368, 0.554, 0.207], [8.766, 3.772, 5.103], [5.016, 9.159, 10.728], [6.043, 5.831, 4.263], [11.342, 10.49, 1.955], [6.103, 7.796, 6.06], [4.255, 6.151, 10.743]], "Zr": [[4.103, 2.162, 10.306], [6.936, 4.078, 0.541], [10.656, 7.268, 5.367], [1.37, 1.872, 8.382], [3.836, 10.548, 9.747], [1.809, 5.034, 3.818], [3.65, 5.082, 9.083], [4.714, 7.46, 4.342], [6.883, 10.025, 9.437], [1.805, 6.228, 6.842], [1.227, 7.666, 9.811], [6.634, 1.034, 0.056], [5.983, 7.24, 10.915], [6.766, 3.664, 4.063], [6.765, 11.405, 3.529], [1.059, 1.47, 5.112], [10.539, 10.568, 3.893], [4.806, 7.98, 7.62], [1.916, 8.904, 4.648], [11.212, 1.395, 1.821], [3.428, 6.412, 1.171]]}}, "structure_relaxed_by_dft": {"cubic_cell_side_angstrom": 11.515, "positions_angstrom": {"La": [[7.855, 9.477, 6.088], [9.066, 7.234, 9.532], [9.015, 9.991, 0.822], [3.601, 2.097, 2.383], [4.254, 11.102, 5.931], [7.391, 5.905, 6.294], [0.174, 7.845, 1.6], [0.867, 4.156, 0.157], [4.584, 9.689, 1.626], [7.078, 3.777, 8.792], [10.956, 9.792, 7.853], [4.018, 3.564, 6.169], [7.55, 7.073, 2.571], [0.987, 10.988, 11.034], [8.92, 1.503, 5.766], [10.682, 4.244, 7.567], [9.947, 4.419, 3.309], [9.541, 1.248, 9.67]], "N": [[2.653, 0.913, 9.612], [7.252, 5.613, 10.751], [8.595, 10.271, 3.492], [0.198, 5.537, 5.443], [2.862, 7.789, 2.985], [5.266, 2.621, 0.62], [11.099, 8.742, 10.496], [5.372, 7.231, 1.393], [3.629, 8.651, 5.751], [1.642, 6.671, 0.03], [7.845, 2.646, 10.896], [1.893, 3.02, 4.135], [2.134, 4.354, 7.71], [5.459, 0.532, 10.019], [4.994, 9.997, 8.015], [8.532, 10.257, 8.21], [10.834, 1.162, 3.887], [7.712, 4.572, 2.415]], "O": [[4.707, 3.284, 8.749], [4.856, 3.037, 4.006], [11.396, 8.553, 3.96], [3.09, 5.743, 5.264], [2.667, 1.438, 6.606], [2.848, 3.832, 10.569], [8.828, 2.505, 7.847], [5.92, 8.94, 3.624], [0.159, 6.412, 8.541], [0.847, 8.187, 6.342], [1.489, 1.804, 1.101], [3.117, 10.793, 0.335], [2.962, 4.691, 2.037], [0.108, 0.303, 8.796], [6.663, 11.043, 1.471], [6.599, 7.91, 8.738], [8.728, 5.331, 8.17], [1.744, 10.926, 4.745], [10.161, 10.636, 5.887], [6.379, 3.679, 6.192], [7.484, 1.744, 3.68], [9.462, 7.683, 1.478], [2.927, 7.055, 8.347], [10.601, 3.212, 1.411], [11.46, 2.117, 6.642], [4.654, 0.014, 3.445], [6.638, 11.405, 5.591], [0.334, 5.578, 2.477], [8.945, 6.626, 4.47], [7.7, 8.626, 10.911], [9.494, 7.793, 6.967], [5.164, 5.721, 7.816], [8.015, 11.281, 10.673], [0.03, 3.043, 9.493], [2.114, 9.508, 9.424], [10.379, 0.527, 0.211], [8.757, 3.774, 5.151], [5.083, 9.23, 10.761], [5.993, 5.798, 4.277], [11.375, 10.474, 1.951], [6.092, 7.792, 6.036], [4.225, 6.268, 10.674]], "Zr": [[4.095, 2.184, 10.321], [6.959, 4.081, 0.558], [10.635, 7.271, 5.383], [1.384, 1.906, 8.374], [3.878, 10.581, 9.751], [1.804, 5.009, 3.795], [3.621, 5.098, 9.086], [4.748, 7.472, 4.318], [6.902, 10.031, 9.399], [1.739, 6.177, 6.85], [1.203, 7.673, 9.809], [6.647, 1.05, 0.032], [5.995, 7.257, 10.905], [6.743, 3.653, 4.079], [6.778, 11.388, 3.508], [1.063, 1.46, 5.113], [10.536, 10.545, 3.876], [4.777, 7.969, 7.593], [1.935, 8.913, 4.652], [11.206, 1.39, 1.823], [3.427, 6.43, 1.162]]}}, "run_times": ["melt and quench on the learned potential PET-MAD-S 1.6 (with VASP's single points, to correct its pressure), 6 runs (99 to 101 atoms): 7,338 to 7,930 s each on 4 vCPUs (AMD EPYC).", "r²SCAN+rVV10 relaxation in VASP, 6 runs (99 to 101 atoms): 747 to 2,180 s each on 16 vCPUs (AMD EPYC).", "r²SCAN response to a field in VASP, 4 runs (99 to 101 atoms): 4,077 to 5,957 s each on 16 vCPUs (AMD EPYC).", "r²SCAN+rVV10 force constants in VASP, 4 runs (99 to 101 atoms): 901 to 1,752 s each on 16 vCPUs (AMD EPYC, Intel Xeon).", "r²SCAN+rVV10 elastic constants in VASP, 5 runs (99 to 101 atoms): 1,180 to 4,144 s each on 16 vCPUs (AMD EPYC, Intel Xeon).", "HSE06 levels in VASP, 4 runs (99 to 101 atoms): 408 to 578 s each on 16 vCPUs (AMD EPYC).", "r²SCAN optical spectrum in VASP, 4 runs (99 to 101 atoms): 1,108 to 1,855 s each on 16 vCPUs (AMD EPYC, Intel Xeon).", "r²SCAN+rVV10 elastic constants in VASP, with no result: 2,363 s on 16 vCPUs (AMD EPYC)."]}